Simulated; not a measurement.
{"material": "amorphous Nb₀.₆La₀.₄O₂.₁ on GaN", "family": "amorphous insulators on GaN and silicon carbide", "design": {"channel": "GaN", "host": "Nb", "guest": "La", "share": 0.4, "nitrogen": 0}, "what": "band alignment of amorphous Nb₀.₆La₀.₄O₂.₁ on GaN(0001)", "method": "The line-up is the mean of 10 stacks in r²SCAN, and the insulator's edges are the median of 6 vibrating cells in dielectric-dependent PBE0. All were quenched with the learned potential PET-MAD. The channel's edges are HSE06's, with spin–orbit coupling. The code is our DFT code, but for the channel's lattice and spin–orbit shift and the permittivity, which are VASP's. The interfaces are abrupt, with no interlayer. A stack has a gap if r²SCAN gives it over 0.3 eV at its one k-point. The others are averaged in, and the barriers are unsound if they are the majority. VASP is version 6.6.1, in our patched build r9 for the channel, and our patched build r10 for the permittivity. Stacks and cells of the glass are tested by their structures, with limits of our own, and those that fail are left out of the means. A stack fails if no chain of bonds leads through its insulator, if it holds a molecule of N₂, or if it partly crystallised. A cell of the glass fails for either of the last two reasons, and also counts as partly crystallised if neighbouring cations' bond-order vectors q₆ overlap by over 0.5 on average. One with a bond between two anions is also run in r²SCAN on 2×2×2 k-points, and fails unless it has a gap of at least 0.5 eV there. Any that fail several tests are counted under only one. The method's own check against measurements was made without these tests. In 1 of the 6 cells of the glass that count, the relaxation stopped with a force of over 0.1 eV/Å left. The largest is 0.26 eV/Å. In 5 of the 6 cells of the glass that count, the conduction edge passes over a different number of empty levels in the snapshot than at rest, so its shift with the vibrations is partly a change of level. PET-MAD gives forces in two ways, as the gradient of its energy and by a quicker direct prediction, which needn't agree with it. The glass alone was quenched with the gradient. The stacks, and the glasses in the method's own check against measurements, were quenched with the direct forces. On average, the middles of the stacks' films are 82% as dense as the glass. The optical permittivity is from r²SCAN in VASP.", "check_against_measurements": {"summary": "Barriers for holes were compared with 18 photoemission values from three groups, mostly of simple oxides on GaN. A change of insulator within one group's values was 0.63 eV off, against 1.03 eV for predicting no change, but among the metal oxides alone it was hardly better than predicting no change. Barriers for electrons failed the same check (1.6 eV off, no better than no change), and oxynitrides, the interface's own dipole and the other properties are unchecked.", "properties": {"barrier for holes": {"bar": "missed, with an error in a change of 0.63 eV, where 0.5 was allowed and predicting no change gives 1.03", "least_change_taken_as_resolved": "0.65 eV"}}, "failed": {"barrier for electrons": "an error in a change of 1.63 eV, against a bar of 0.50 and 1.60 for predicting no change"}}, "known_limit": "Against 12 measured cases on GaN and SiC, ten of this method's conduction edges were within about 0.8 eV, as often high as low. MgO's was about 3 eV too low, and that of an oxide of Al and Ti 1.5 eV too high. So a change in the barrier for electrons between insulators was no better than predicting none.", "caveats": ["By our own rule, a cell is partly crystallised if its cations' strongest Bragg peak is over half a perfect crystal's. Glassy ones have 0.15 to 0.4 of it, and some lie between.", "The hybrid's gaps of these glasses can miss those of real films by about 2 eV either way. Silica's is 9.9 eV against a measured 8.9 (Afanas'ev and Stesmans, 2000), and MgO's barriers on GaN are 2.3 eV for holes and 0.1 for electrons, against a measured 1.2 and 2.8 (Supardan and colleagues, 2019)."], "percent_of_stacks_with_a_gap": 100.0, "channel_gap_ev": 3.154, "values": {"electron_barrier_ev": 1.108, "hole_barrier_ev": 0.94, "insulator_gap_ev": 5.203, "density_g_cm3": 5.066, "optical_permittivity": 4.184}, "standard_errors_of_sampling": {"electron_barrier_ev": 0.138, "hole_barrier_ev": 0.135, "insulator_gap_ev": 0.108, "density_g_cm3": 0.093, "optical_permittivity": 0.097}, "tests_of_the_structures": {"stacks": {"calculated": 10, "passed": 10}, "cells_of_the_glass": {"calculated": 6, "passed": 6}}, "definitions": "The barrier for holes is the channel's valence edge less the insulator's, and that for electrons is the insulator's conduction edge less the channel's. By our own rule, the glass's valence edge passes over one filled level for every 20 anions, which in oxides usually puts it 0.2 to 0.7 eV under the highest, and with nitrogen can put it further. Its conduction edge passes over up to as many empty levels that are spread over fewer than ten atoms.", "run_times": ["r²SCAN and HSE06 on the channel's crystal in our DFT code (4 atoms): 11 s on 16 vCPUs (Intel Xeon).", "melt and quench of the insulator on the channel with PET-MAD, 10 runs (276 atoms): 836 to 1,440 s each on 16 vCPUs (AMD EPYC, Intel Xeon).", "r²SCAN relaxation of the stack in our DFT code, 10 runs (366 atoms): 447 to 1,563 s each on 16 vCPUs (AMD EPYC, Intel Xeon).", "melt, quench and vibrations of the glass with PET-MAD, on its energy's gradient, 6 runs (93 atoms): 2,427 to 3,972 s each on 4 vCPUs (AMD EPYC).", "r²SCAN relaxation of the glass in our DFT code, 6 runs (93 atoms): 276 to 572 s each on 16 vCPUs (AMD EPYC).", "levels of the glass in our DFT code, once with HSE06 and twice with dielectric-dependent PBE0, 6 runs (93 atoms): 228 to 633 s each on 16 vCPUs (AMD EPYC, Intel Xeon)."]}